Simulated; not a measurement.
{"formula": "Y4C2SbS", "space_group": "P-6m2", "property": "optical response and colour of a metal", "method": {"name": "r²SCAN", "program": "dft", "known_error": "In our tests on 21 metals, its reflectance near 633 nm missed the measured one by 4 percentage points in the median, but by 19 to 28 in copper, TiN and AuAl₂, and in an earlier test by 38 in VN."}, "notes": ["The spectrum is that of independent particles, without local fields or spin–orbit coupling. The free electrons' damping isn't calculated, but taken as 0.1 eV. The transitions between bands are smeared by 0.1 eV, and their lifetimes, which would smooth peaks and dips, are left out.", "A reflectance is a flat surface's at normal incidence, and the colour is that of its mirror reflection in daylight. They and ε are means over polarisations. The film is free-standing and has that mean ε, and the sunlight is AM1.5G. The sphere is far smaller than the wavelength, and a value for a range is a mean over photon energy.", "The lowest plasmon is taken as the first energy at which ε₁ rises through zero with an ε₂ under 2, or under 5 if that zero is sharp. The strongest peak of energy loss can lie far higher. Over 8 eV ε₁ often grazes zero, so the plasmon can be many eV wide, and another zero could have counted. Its energy hasn't been tested against measurement."], "structure": {"cell": {"a": 3.7, "c": 13.945}, "sites": [["Y", "2g", 0, 0, 0.3654], ["Y", "2h", "1/3", "2/3", 0.174], ["C", "2i", "2/3", "1/3", 0.268], ["Sb", "1a", 0, 0, 0], ["S", "1d", "1/3", "2/3", 0.5]], "relaxed_in": "r²SCAN", "starting_structure": "a calculated one from the Open Quantum Materials Database"}, "values": {"unscreened_plasma_energy_of_free_electrons_eV": 3.12, "least_unscreened_plasma_energy_over_polarisations_eV": 0.63, "polarisation_of_plasmon_and_onset": "across c", "lowest_plasmon_eV": 16.11, "interband_onset_eV": null, "reflectance_percent": {"450 nm": 35, "550 nm": 39, "633 nm": 38, "650 nm": 38}, "permittivity_at_633_nm": {"ε1": 4.5, "ε2": 8.5}, "interband_ε2": {"0.5 eV": 19, "0.75 eV": 11, "1 eV": 5.7, "1.25 eV": 9.8, "1.5 eV": 10, "2 eV": 8.2, "3 eV": 6.0, "5 eV": 8.1}, "colour_CIELAB": {"L*": 68, "a*": -4, "b*": 4, "C*": 5}, "sunlight_absorbed_by_an_opaque_piece_percent": 58, "daylight_through_a_10_nm_film_percent": 43, "width_of_hyperbolic_range_eV": 0.26, "absorption_of_a_small_sphere_in_water_um2_per_um3": {"400 to 700 nm": 22, "700 to 1350 nm": 8.3}, "mean_interband_ε2_from_800_to_2500_nm": 11}, "ground_state": {"method": "r²SCAN", "program": "dft", "energy_above_hull_meV_per_atom": 75, "magnetic_order": "none"}, "notes_on_the_results": {"notes": ["The free electrons' plasma energy is 3.12 eV (3.8 across c and 0.6 along c). The plasmon is given for light polarised across c, where the crystal conducts best. That polarisation's ε₁ first rises through zero at 1.09 eV, but with an ε₂ of 9.9 that is too damped to count as a plasmon. The lowest zero that is sharp, or has little loss, is the plasmon at 16.11 eV.", "Up to 8 eV, the mean ε₂ of the transitions between bands has local peaks of 11 at 1.4 eV and 8.1 at 4.8 eV. For light polarised across c, the ε₂ of the transitions between bands is already over 1 at 0.3 eV, the lowest energy that is looked at, so no onset is given. A clear window, in which it stays under 1 just above the plasmon, is looked for only where the plasmon lies under 5 eV.", "At 633 nm, depending on the polarisation, it reflects 39% across c and 35% along c, a contrast of 4 points.", "Between 0.5 and 5 eV, a small sphere of it in water absorbs with its most prominent peak at 2.96 eV, where its cross-section for each volume is 32 μm² per μm³ and ε is 0.82 + 4.6i for the polarisation that absorbs most. By 5 eV that cross-section has risen further, to 40. The sphere's plasmon needs ε₁ near −3.5 and a small ε₂.", "From 0.67 eV to 0.93 eV the crystal is hyperbolic: ε₁ is negative for one polarisation and positive for another, and in both larger in size than ε₂. The loss matters least at 0.80 eV, where ε is −20 + 14i across c and 10 + 3.8i along c. Its lower end is set by the negative ε₁, and just beyond it ε is −29 + 30i across c. Its upper end is set by the negative ε₁, and just beyond it ε is −8.4 + 8.7i across c."]}, "run_times": {"this_property": ["r²SCAN single point with independent-particle optics (8 atoms, 576 k-points, 105 bands, k·p interpolation between the k-points): 68 s on 4 vCPUs (AMD EPYC)."]}}